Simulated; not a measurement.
{"material": "a (001) superlattice of rock-salt MgO and CaO, with 2 and 2 planes of cations in turn, stress-free", "wanted": "its permittivity, soft modes and gap, as a capacitor's dielectric", "series": ["a (001) superlattice of rock-salt MgO and another oxide, with 2 and 2 planes of cations in turn, stress-free: that oxide changes", "a (001) superlattice of rock-salt MgO and CaO, stress-free: the number of planes of each changes", "a (hkl) superlattice of rock-salt MgO and CaO, with 2 and 2 planes of cations in turn, stress-free: the layers' plane changes"], "method": "Plane-wave PAW DFT in VASP 6.6.1 (a patched build, r10), at 0 K and without spin, in a neutral periodic cell, Mg₄Ca₄O₈. It has a cutoff of 600 eV, mostly the GW potentials, a correction for Pulay stress, and 18 k-points, moved a quarter of a step off Γ. The learned potential PET-MAD searched for distortions from 34 shaken starts, and PBEsol relaxed its lowest minimum. Each functional relaxed the atoms and the lattice itself, and went on downhill wherever a vibration at Γ was unstable, alone or with a strain, whose stiffness was taken from the learned potential. So only distortions with this cell's period were tried. Force constants are by central differences: along all 45 directions in PBEsol, and along the soft and polar ones (12 in r²SCAN+rVV10 and 12 in the LDA) in the others, with PBEsol's between the rest. Optical permittivities and Born charges are by perturbation theory, which VASP doesn't have for meta-GGAs. So each permittivity that is labelled r²SCAN+rVV10 has that functional's structure and forces, but PBEsol's optical part and Born charges on that structure. For fields of 1 MV/cm, the atoms are relaxed at fixed strain under the field's forces on their zero-field Born charges, with the symmetry that the field leaves. Gaps are on a finer mesh through Γ. A hybrid's is for the r²SCAN+rVV10 structure, as PBEsol's gap there plus the hybrid's change from it on a coarse mesh. The dielectric-dependent hybrid is PBE0 with its share of exact exchange set to 1 over PBEsol's mean optical permittivity there.", "definitions": "Permittivities are relative and at fixed strain, for one domain with classical ions at 0 K, and have no part from moving walls, hopping defects or carriers. a, b and c are the conventional axes of the ideal rock-salt structure, as this cell deforms them. Where it shears them, values along a, b and c are along the three perpendicular directions that lie nearest to them. A mean is a third of the trace. A numerical range is for every force constant being 0.1 eV/Å² stiffer or softer, and a permittivity is given as over a value where a direction that carries a dipole is too flat to resolve. The permittivity between two fields is the change in electric displacement over the change in field, each applied to the relaxed cell. An axis's soft mode is the lowest transverse vibration that gives at least a tenth of the ions' permittivity along it, or else the one that gives most. Where several give about a tenth, a slight change in the forces can change which that is. A negative frequency is an imaginary one. A polar distortion is one that allows a polarisation which the ions on their ideal sites wouldn't, and may be only a dopant's off-centring. Shifts are from the nearest ideal sites, less the anions' mean shift. Their polarisation has no part from the electrons, and includes that of the atoms that move around a dopant or vacancy, which isn't ferroelectricity. Space groups hold within 0.012 Å, and coordinations are Hoppe's effective ones. A cell's framework is the bonds of the cations on Mg's sites, up to 1.3 times each one's mean length. The cell counts as its phase while it keeps most of the ideal framework's bonds, gains few others, and keeps roughly its shape, so it may be tilted, distorted, or rebuilt around a dopant.", "known_errors": ["Against measurements, where the first method is judged by marks that were set beforehand. In these checks alone, a cell with any polar distortion counts as having a 1/ε of 0, since none of the measured crystals is ferroelectric.", "1/ε of rock-salt oxides at room temperature, in r²SCAN+rVV10, PBEsol and the LDA: 4 values are off by a mean 20%, 32% and 29%, or with signs −18%, −32% and −27% (mark 20%). That passes.", "1/ε between undoped oxides or their axes, in r²SCAN+rVV10, PBEsol and the LDA: 20 changes are off by 23%, 24% and 26% of their mean size (mark 50%); the sign is right in 20, 20 and 20 of 20 (mark 80%). That passes. Scored again afterwards, with each polar cell's own permittivity: 20 changes are off by 24%, 26% and 26% of their mean size; the sign is right in 20, 19 and 20 of 20.", "The permittivity in a field has no check against measurements for such oxides.", "Undoped oxides' soft modes at room temperature, in r²SCAN+rVV10, PBEsol and the LDA: 11 values are off by a mean 17%, 27% and 15%, or with signs −14%, −27% and −9% (mark 15%). That misses.", "Undoped oxides' lattice constants at room temperature, in r²SCAN+rVV10, PBEsol and the LDA: 12 values are off by a mean 0.2%, 0.3% and 1.2%, or with signs −0.2%, −0.3% and −1.2% (mark 0.5%). That passes.", "Undoped oxides' optical permittivity, which for the first method is PBEsol's on its structure, in r²SCAN+rVV10, PBEsol and the LDA: 7 values are off by a mean 15%, 16% and 15%, or with signs 15%, 16% and 15% (mark 10%). That misses.", "Undoped oxides' gaps, mostly optical ones, in HSE06, the dielectric-dependent hybrid, r²SCAN+rVV10, PBEsol and the LDA: 18 values are off by a mean 8%, 6%, 29%, 42% and 40%, or with signs −2.6%, 3.0%, −29%, −42% and −40% (mark 10%); 11 changes are off by 38%, 20%, 38%, 48% and 43% of their mean size (mark 50%); the sign is right in 10, 11, 10, 9 and 10 of 11 (mark 80%). That passes.", "No superlattice has a check against measurements.", "Measured films of about Mg₁₃Be₃O₁₆ have a permittivity of 18 (Lee and others), nearly twice MgO's, which this method misses: r²SCAN+rVV10 gives about 9.6, against MgO's 9.5.", "A finer k-mesh moved a soft mode's force constant by up to 0.1 eV/Å² in rutile, anatase and SrTiO₃, which is about 3% of a permittivity of 100, and 30% of one of 1,000. Equivalent axes can differ by as much. Four cases were repeated whole on finer meshes, which moved their gaps by under 1%.", "In the first 63 repeats in Quantum ESPRESSO, with other potentials, PBEsol's 1/ε differed by a median 3%. Soft crystals differed more: KTaO₃'s permittivity was about 330 here and 2,500 there, and BaO's 109 and 75.", "The learned potential slightly favours polar forms. Of the first 135 cells that were searched again from another seed, two ended lower, by 1 and 4 meV per formula unit. "], "static_permittivity_normal_to_the_layers": {"r²SCAN+rVV10": 10.8, "PBEsol": 11.6, "LDA": 11.0}, "static_permittivity_along_a_b_c": {"r²SCAN+rVV10": [46.2, 46.2, 10.8], "PBEsol": [39.2, 39.2, 11.6], "LDA": [32.3, 32.3, 11.0]}, "mean_static_permittivity": {"r²SCAN+rVV10": 34.4, "PBEsol": 30.0, "LDA": 25.2}, "optical_permittivity_along_a_b_c": {"PBEsol on the r²SCAN+rVV10 structure": [3.69, 3.69, 3.57], "PBEsol": [3.69, 3.69, 3.58], "LDA": [3.66, 3.66, 3.55]}, "normal to the layers": {"static_permittivity's_numerical_range": {"r²SCAN+rVV10": [10.7, 10.9], "PBEsol": [11.5, 11.7], "LDA": [10.9, 11.1]}, "permittivity_between_fields_of_±1_MV_per_cm": {"r²SCAN+rVV10": 10.8, "PBEsol": 11.6, "LDA": 11.0}, "polarisation_gained_in_each_field_uC_per_cm2": {"r²SCAN+rVV10": [0.87, 0.87], "PBEsol": [0.94, 0.94], "LDA": [0.89, 0.89]}, "energy_stored_in_each_field_J_per_cm3": {"r²SCAN+rVV10": [0.43, 0.43], "PBEsol": [0.47, 0.47], "LDA": [0.44, 0.44]}}, "soft_mode_along_a_b_c_per_cm": {"r²SCAN+rVV10": [112, 112, 295], "PBEsol": [124, 124, 283], "LDA": [141, 141, 301]}, "its_share_of_the_ions'_permittivity": {"r²SCAN+rVV10": [0.92, 0.92, 0.27], "PBEsol": [0.89, 0.89, 0.34], "LDA": [0.87, 0.87, 0.27]}, "the_cell's_lowest_and_highest_optical_vibration_per_cm": {"PBEsol": [124, 596]}, "gap_eV": {"r²SCAN+rVV10": 4.66, "PBEsol": 3.95, "LDA": 3.9, "HSE06": 5.7, "dielectric-dependent hybrid": 6.66}, "dielectric-dependent_hybrid's_share_of_exact_exchange": 0.274, "space_group": {"r²SCAN+rVV10": "P4/nmm", "PBEsol": "P4/nmm", "LDA": "P4/nmm"}, "a_b_c_A": {"r²SCAN+rVV10": [4.57, 4.57, 4.451], "PBEsol": [4.57, 4.57, 4.458], "LDA": [4.517, 4.517, 4.404]}, "angles_deg": {"r²SCAN+rVV10": [90.0, 90.0, 90.0], "PBEsol": [90.0, 90.0, 90.0], "LDA": [90.0, 90.0, 90.0]}, "volume_per_formula_unit_A3": {"r²SCAN+rVV10": 23.24, "PBEsol": 23.28, "LDA": 22.46}, "mean_polar_shift_of_Mg_along_a_b_c_A": {"r²SCAN+rVV10": [0.0, 0.0, 0.0], "PBEsol": [0.0, 0.0, 0.0], "LDA": [0.0, 0.0, 0.0]}, "what_explains_them_in_r²SCAN+rVV10": {"by_element": {"Mg": {"mean_bond_A": 2.183, "shortest_bond_A": 2.006, "coordination": 5.5, "largest_shift_A": 0.09, "mean_PBEsol_born_charge_along_a_b_c_e": [2.07, 2.07, 2.07]}, "Ca": {"mean_bond_A": 2.298, "shortest_bond_A": 2.252, "coordination": 5.8, "largest_shift_A": 0.1, "mean_PBEsol_born_charge_along_a_b_c_e": [2.39, 2.39, 2.24]}, "O": {"largest_shift_A": 0.16, "mean_PBEsol_born_charge_along_a_b_c_e": [-2.23, -2.23, -2.15]}}, "framework's_bonds": {"ideal": 48, "lost": 0, "new": 0}, "valence_edge": {"over_the_mean_potential_at_the_oxygen_cores_eV": 121.27, "elements'_shares": {"O": 0.99}}, "conduction_edge": {"over_the_mean_potential_at_the_oxygen_cores_eV": 125.93, "elements'_shares": {"Ca": 0.97}}}, "changes": {"from": "rock-salt MgO, stress-free", "1000 over the mean static permittivity": {"r²SCAN+rVV10": -76.6, "PBEsol": -65.7, "LDA": -66.6, "methods_agree_on_the_sign": "yes"}, "the gap, in eV": {"r²SCAN+rVV10": -1.09, "PBEsol": -0.7, "LDA": -1.14, "HSE06": -0.96, "dielectric-dependent hybrid": -1.45, "methods_agree_on_the_sign": "yes"}}, "r²SCAN+rVV10_structure": {"cell_A": [[4.57, 0.0, 0.0], [0.0, 4.57, 0.0], [0.0, 0.0, 8.902]], "fractional_positions": {"Mg": "0.0000 0.0000 0.0103; 0.0000 0.5000 0.2397; 0.5000 0.0000 0.2397; 0.5000 0.5000 0.0103", "Ca": "0.0000 0.0000 0.4886; 0.0000 0.5000 0.7614; 0.5000 0.0000 0.7614; 0.5000 0.5000 0.4886", "O": "0.5000 0.5000 0.2356; 0.5000 0.0000 0.0144; 0.0000 0.5000 0.0144; 0.0000 0.0000 0.2356; 0.5000 0.5000 0.7685; 0.5000 0.0000 0.4815; 0.0000 0.5000 0.4815; 0.0000 0.0000 0.7685"}}, "run_times": ["a search with the learned potential PET-MAD, 3 runs (16 atoms): 26 to 34 s each on 16 vCPUs (AMD EPYC).", "PBEsol relaxation in VASP, 6 runs (16 atoms): 27 to 160 s each on 16 vCPUs (AMD EPYC, Intel Xeon).", "PBEsol forces on displaced atoms in VASP, 3 runs (16 atoms): 86 to 524 s each on 16 vCPUs (AMD EPYC).", "r²SCAN+rVV10 relaxation in VASP, 3 runs (16 atoms): 439 to 951 s each on 16 vCPUs (AMD EPYC).", "PBEsol permittivity and Born charges by perturbation theory in VASP, 4 runs (16 atoms): 111 to 528 s each on 16 vCPUs (AMD EPYC, Intel Xeon).", "r²SCAN+rVV10 forces on displaced atoms in VASP, 3 runs (16 atoms): 383 to 694 s each on 16 vCPUs (AMD EPYC).", "r²SCAN+rVV10 relaxation under constant forces in VASP (16 atoms): 354 s on 16 vCPUs (AMD EPYC).", "r²SCAN+rVV10 levels on a fine mesh in VASP (16 atoms): 283 s on 16 vCPUs (AMD EPYC).", "PBEsol relaxation under constant forces in VASP (16 atoms): 49 s on 16 vCPUs (Intel Xeon).", "PBEsol levels on a fine mesh in VASP, 4 runs (16 atoms): 38 to 220 s each on 16 vCPUs (AMD EPYC, Intel Xeon).", "LDA relaxation in VASP, 3 runs (16 atoms): 36 to 184 s each on 16 vCPUs (AMD EPYC, Intel Xeon).", "LDA forces on displaced atoms in VASP, 3 runs (16 atoms): 42 to 255 s each on 16 vCPUs (AMD EPYC).", "LDA permittivity and Born charges by perturbation theory in VASP (16 atoms): 251 s on 16 vCPUs (Intel Xeon).", "LDA relaxation under constant forces in VASP (16 atoms): 78 s on 16 vCPUs (Intel Xeon).", "LDA levels on a fine mesh in VASP (16 atoms): 244 s on 16 vCPUs (AMD EPYC).", "HSE06 single point in VASP, 3 runs (16 atoms): 140 to 286 s each on 32 vCPUs (AMD EPYC, Intel Xeon).", "dielectric-dependent hybrid single point in VASP (16 atoms): 329 s on 32 vCPUs (AMD EPYC)."]}